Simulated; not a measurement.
{"formula": "Sc2VC3", "space_group": "Pbam", "property": "optical response and colour of a metal", "method": {"name": "r²SCAN", "program": "dft", "known_error": "In our tests on 21 metals, its reflectance near 633 nm missed the measured one by 4 percentage points in the median, but by 19 to 28 in copper, TiN and AuAl₂, and in an earlier test by 38 in VN."}, "notes": ["The spectrum is that of independent particles, without local fields or spin–orbit coupling. The free electrons' damping isn't calculated, but taken as 0.1 eV. The transitions between bands are smeared by 0.1 eV, and their lifetimes, which would smooth peaks and dips, are left out.", "A reflectance is a flat surface's at normal incidence, and the colour is that of its mirror reflection in daylight. They and ε are means over polarisations. The film is free-standing and has that mean ε, and the sunlight is AM1.5G. The sphere is far smaller than the wavelength, and a value for a range is a mean over photon energy.", "The lowest plasmon is taken as the first energy at which ε₁ rises through zero with an ε₂ under 2, or under 5 if that zero is sharp. The strongest peak of energy loss can lie far higher. Over 8 eV ε₁ often grazes zero, so the plasmon can be many eV wide, and another zero could have counted. Its energy hasn't been tested against measurement."], "values": {"unscreened_plasma_energy_of_free_electrons_eV": 2.54, "least_unscreened_plasma_energy_over_polarisations_eV": 1.96, "polarisation_of_plasmon_and_onset": "along c", "lowest_plasmon_eV": 14.54, "interband_onset_eV": null, "reflectance_percent": {"450 nm": 36, "550 nm": 37, "633 nm": 40, "650 nm": 40}, "permittivity_at_633_nm": {"ε1": 4.0, "ε2": 12}, "interband_ε2": {"0.5 eV": 38, "0.75 eV": 36, "1 eV": 25, "1.25 eV": 17, "1.5 eV": 13, "2 eV": 12, "3 eV": 9.9, "5 eV": 9.1}, "colour_CIELAB": {"L*": 68, "a*": 1, "b*": 2, "C*": 3}, "sunlight_absorbed_by_an_opaque_piece_percent": 54, "daylight_through_a_10_nm_film_percent": 38, "width_of_hyperbolic_range_eV": 0.0, "absorption_of_a_small_sphere_in_water_um2_per_um3": {"400 to 700 nm": 15, "700 to 1350 nm": 8.1}, "mean_interband_ε2_from_800_to_2500_nm": 25}, "structure": {"cell": {"a": 5.816, "b": 14.299, "c": 3.29}, "sites": [["Sc", "2a", 0, 0, 0], ["Sc", "2d", 0, 0.5, 0.5], ["Sc", "4g", 0.1261, 0.3144, 0], ["V", "4h", 0.1958, 0.1541, 0.5], ["C", "4g", 0.18, 0.5905, 0], ["C", "4h", 0.1108, 0.7787, 0.5], ["C", "4h", 0.1398, 0.8837, 0.5]], "relaxed_in": "r²SCAN", "starting_structure": "a guess, made by putting other elements into another crystal's structure, and relaxing or resizing it with learned potentials"}, "ground_state": {"method": "r²SCAN", "program": "dft", "energy_above_hull_meV_per_atom": 3, "magnetic_order": "none"}, "notes_on_the_results": {"notes": ["The free electrons' plasma energy is 2.54 eV (2.2 along a, 2.0 along b and 3.2 along c). The plasmon is given for light polarised along c, where the crystal conducts best. That polarisation's ε₁ first rises through zero at 1.56 eV, but with an ε₂ of 8.9 that is too damped to count as a plasmon. The lowest zero that is sharp, or has little loss, is the plasmon at 14.54 eV.", "Up to 8 eV, the mean ε₂ of the transitions between bands has a local peak of 11 at 4.6 eV. For light polarised along c, the ε₂ of the transitions between bands is already over 1 at 0.3 eV, the lowest energy that is looked at, so no onset is given. A clear window, in which it stays under 1 just above the plasmon, is looked for only where the plasmon lies under 5 eV.", "At 633 nm, by axis, ε is 3.9 + 11i along a, 3.8 + 16i along b and 4.4 + 9.6i along c. Depending on the polarisation, it reflects 38% along a, 47% along b and 36% along c, a contrast of 11 points.", "The absorption of a small sphere of it in water has no strong, clear peak between 0.5 and 5 eV, but rises to 46 μm² per μm³ by 5 eV. The sphere's plasmon needs ε₁ near −3.5 and a small ε₂.", "From 0.31 eV to 1.56 eV, ε₁ is negative for one polarisation and positive for another, and that is the widest of several such stretches. But to count as hyperbolic it has to be larger in size than ε₂ in both, and no such range is 0.05 eV wide. Within that stretch it comes nearest at 0.40 eV, where ε is 9.0 + 47i along a, 16 + 31i along b and −32 + 59i along c."]}, "run_times": {"this_property": ["r²SCAN single point with independent-particle optics (24 atoms, 224 k-points, 56-point k-mesh for the optics, 246 bands, k·p interpolation between the k-points): 51 s on 16 vCPUs (AMD EPYC)."]}}